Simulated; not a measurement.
{"formula": "Pr3AsS5Cl2", "space_group": "Cc", "property": "surface energy and band edges", "of": {"face": "(1 0 0)", "terminations": ["half a plane of S, with Pr at 1.75 Å beneath it as cut", "half a plane of S, with S at 0.94 Å and Pr at 1.61 Å beneath it as cut"]}, "method": {"name": "r²SCAN on a slab", "program": "our DFT code"}, "notes": ["The cut leaves half of one plane on each side, and a face that ends in a whole plane can have very different values.", "The cut breaks 12.1 Pr–S (2.82 to 3.13 Å) bonds per nm², for the two new faces together.", "The slab's two sides differ, so its energy and stress are their means, and any pair of numbers is in the order of the terminations.", "The slab is bare and stoichiometric. A learned potential (PET-OMat) chose its cut.", "The remaining notes are on the crystal's structure and ground state.", "Pr is calculated as trivalent, with its 4f electrons held in the core, so their moment and levels are left out. Its PAW file is pslibrary's, regenerated with an added f projector that was set by agreement with VASP.", "The gap in r²SCAN is usually too narrow, but the 4f levels that are left out, above all Pr's and Tb's, can really lie inside a wide gap, and make the real one narrower still."], "caution": "Some of these results are doubtful; see the notes after them.", "values": {"mean_surface_energy_J_per_m2": null, "ionisation_energy_eV": null, "electron_affinity_eV": null}, "structure": {"cell": {"a": 22.158, "b": 6.982, "c": 7.1, "beta": 98.95}, "sites": [["Pr", "4a", 0, 0.2025, 0], ["Pr", "4a", 0.1533, 0.208, 0.6494], ["Pr", "4a", 0.2997, 0.2105, 0.1339], ["As", "4a", 0.4536, 0.1902, 0.9435], ["S", "4a", 0.0304, 0.4235, 0.6646], ["S", "4a", 0.0736, 0.0546, 0.3287], ["S", "4a", 0.2295, 0.0553, 0.3947], ["S", "4a", 0.3864, 0.0499, 0.4705], ["S", "4a", 0.4187, 0.4164, 0.1294], ["Cl", "4a", 0.1606, 0.3925, 0.0153], ["Cl", "4a", 0.2845, 0.3993, 0.7682]], "relaxed_in": "r²SCAN", "starting_structure": "a calculated one from the Materials Project", "slab": {"atoms": 44, "thickness_A": 21.9, "surface_cell": {"a": 6.98, "b": 7.1, "gamma": 90.0}}}, "ground_state": {"method": "r²SCAN", "program": "our DFT code", "energy_above_hull_meV_per_atom": 0, "magnetic_order_without_4f_moments": "none"}, "notes_on_the_results": {"notes": ["As cut, the slab has an electric field inside, from a polar cut or from charge that passes between its sides, and it wasn't relaxed. Another termination of this face needn't have one. Such a field tilts a slab's levels, and makes its energy depend on its thickness. So its figures are unreliable, and none is given as a value."], "on_the_method": {"known_error": "None applies, since it gives no value."}}, "run_times": {"this_property": ["The learned potential PET-OMat, first guess at the structure, which DFT may not use (22 atoms): 10 s on 4 vCPUs (Intel Xeon).", "The learned potential PET-OMat, screening and relaxations of candidate slabs, 6 runs (at most 128 atoms): from 71 s (1 face) to 7.3 min (14 faces) on 16 vCPUs (AMD EPYC), summing to 17 min.", "Our DFT code, r²SCAN single point, 29 runs: from 22 s (44 atoms, 16 k-points) to 9.1 min (132 atoms, 20 k-points, cell with vacuum) on 16 vCPUs (AMD EPYC), summing to 54 min.", "Our DFT code, r²SCAN single point, 6 runs (22 atoms): from 23 s to 34 s (both of those: 24 k-points) on 4 vCPUs (AMD EPYC), summing to 2.8 min.", "Our DFT code, r²SCAN relaxation in a fixed cell, 4 runs (3 k-points, cell with vacuum): from 57 s (66 atoms, 6 steps) to 2.0 min (110 atoms, 9 steps) on 16 vCPUs (AMD EPYC), summing to 5.8 min.", "Our DFT code, r²SCAN single point with band energies, 2 runs (110 atoms, 3 k-points, bands at 11 k-points, cell with vacuum): 2.7 to 3.0 min each on 16 vCPUs (AMD EPYC).", "Our DFT code, r²SCAN single point with band energies, 2 runs (22 atoms, bands at 1 k-point): 19 s (15 k-points) and 21 s (25 k-points) on 4 vCPUs (AMD EPYC).", "Our DFT code, HSE06 single point with band energies (22 atoms, 25 k-points, bands at 3 k-points): 4.2 min on 32 vCPUs (AMD EPYC).", "Our DFT code, HSE06 single point, 2 runs (66 atoms, 2 k-points, cell with vacuum): 11 to 14 min each on 32 vCPUs (AMD EPYC).", "Together these used 38 vCPU-hours.", "These runs were for 12 cuts of its faces together."]}}